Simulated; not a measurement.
{"formula": "SrCa2", "space_group": "P4/nmm", "property": "magnetic ground state among collinear orders", "method": {"name": "r²SCAN", "program": "dft", "known_error": "On metals with no moment on V to Ni or in an f shell in our tests, it told rightly whether a magnet has a net moment or is an antiferromagnet in 4 of 7, gave moments to 7 of 18 that have no magnetic order, and made weak magnets' moments several times too large. Its competing phases and elements may have used any of our builds. Put on one zero, their energies agreed within 0.13 meV per atom in nine of ten, but about one magnetic run in fifty ended in another state."}, "notes": ["The moments are spins alone, and a site's is that within a sphere whose radius is about 0.4 of its atom's shortest bond.", "A label such as Ca1 counts that element's sites, in the structure's order."], "caution": "Some of these results are doubtful; see the notes after them.", "values": {"magnetic_order": "ferromagnetic", "kind_of_order_is_decided_in_this_method": false, "net_moment_μB_per_formula_unit": 0.39, "magnetisation_T": 0.032, "site_moments_μB": {"Sr": 0.05, "Ca1": 0.05, "Ca2": 0.05}, "spin_polarisation_at_fermi_level_percent": -20}, "structure": {"origin_choice": 2, "cell": {"a": 4.085, "c": 17.039}, "sites": [["Sr", "2c", 0.25, 0.25, 0.0955], ["Ca", "2c", 0.25, 0.25, 0.4234], ["Ca", "2c", 0.25, 0.25, 0.7311]], "relaxed_in": "r²SCAN", "starting_structure": "a calculated one from the Alexandria database"}, "ground_state": {"method": "r²SCAN", "program": "dft", "energy_above_hull_meV_per_atom": 19}, "notes_on_the_results": {"notes": ["The polarisation is averaged over about 0.1 eV, and is negative since it favours the minority spin.", "The magnetic order is undecided, since a rougher run with opposed spins, which are slight within the atomic spheres, ended near or below parallel spins and wasn't followed up. The values are for the lowest of the other states. DFT often gives a metal weak moments that the real one lacks, so this one's may not be real.", "No state is clearly lower than this one, of those found from seven collinear starts. One rougher run, whose opposed spins are slight within the atomic spheres, ended 1.1 meV per Sr or Ca atom above parallel spins, and isn't counted among the other states."]}}